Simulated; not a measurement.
{"material": "amorphous SiO₂/largely crystalline HfO₂ with an oxide layer of C, at 3.6×10¹⁴ cations/cm²", "family": "thinner and thicker dipole layers between amorphous silica and largely crystalline hafnia", "design": {"dopant": "C", "codopant": null, "share": 50, "cations": 4}, "added_cations_1e14_per_cm2": {"C": 3.63}, "method": "Learned potentials made this structure. NEP89 quenched the two films, and PET-MAD relaxed them, and then, with every mass set to 25 u, melted the middle of the stack at 5000 K, held it at 3200 K for 4.5 ps, cooled it to 1400 K in 9 ps and then to 100 K, and relaxed it. r²SCAN at 500 eV (PAW, Γ point, dipole correction) then relaxed it for up to 12 steps, towards 0.12 eV/Å. Atoms tagged 0 stayed where the potentials put them, and those tagged 2 moved as one body. The undoped stacks' and crystalline oxides' values were calculated beforehand in the DFT code, with the same PAW files. A threshold shift is the vacuum step of a blank, which is the same stack with a layer of HfO₂, less this stack's. In trials with C alone, at eight cations a cell, no chain of bonds joined the silica to the hafnia in 12 of 16 cells. The shift of such a cell is that of two separate faces with the oxide between them, and not of a bonded gate stack. About half of the carbon was free CO₂. The blank's layer has as many cations as this one. What HSE06 adds to the blank is taken from a blank with eight. No cell was tested for whether bonds still join the silica to the hafnia.", "check_against_measurements": "At this dose the method failed its check. With La, Al and Y, mean shifts from the blank were 0.165 V off, where predicting no shift gives 0.166, though the three came out in the measured order. From the stack with no layer, which wasn't the check's zero, they were 0.05 V off. The measured values were interpolated or scaled from other doses, and the other elements and quantities are unchecked at this one. No measured shift was compared for C.", "limits": "There is no silicon channel, gate metal or fixed charge, and the layer was put at the interface by hand. The potentials have no explicit long-range electrostatics. PET-MAD's energies favour large dipoles more than r²SCAN's do, so it probably exaggerates differences between layers. The slab's free faces can set its gap. The melt's height is fixed by an assumed volume for each oxide, which the added thickness mostly repeats.", "note": "This is one small glass. Its step scatters from glass to glass by 0.6 to 1.2 V, depending on the layer, so only the mean of many is a prediction. A state's shares are as the DFT code divides it among the atoms, and another division would give other shares.", "zero_of_the_shifts": "The blank only adds HfO₂ to HfO₂, which should shift nothing, yet its vacuum step lies 0.21 ± 0.05 V from that of the stack with no layer, for an unknown cause. So the zero of these shifts is unsure by about that much, and those from the blank were mostly more negative than the measured ones.", "r2SCAN": {"vacuum_step_hafnia_less_silica_eV": -1.573, "slab_gap_eV": 3.99, "highest_filled_state_shares": {"Si": 0.01, "O": 0.95, "Hf": 0.01, "C": 0.03}, "lowest_empty_state_shares": {"Si": 0.0, "O": 0.4, "Hf": 0.6, "C": 0.0}, "threshold_shift_V": -0.29, "largest_force_left_eV_per_angstrom": 0.391, "dopants": {"C": {"effective_coordination_number": 2.39, "oxygen_bond_angstrom": 1.22, "share_of_its_oxygens_on_Si": 0.1, "share_of_its_oxygens_on_Hf": 0.5}}, "Si_O_Si_bridges": 47, "oxygens_on_one_Si": 2, "O_O_bonds": 0}, "structure_from_the_learned_potentials": {"cell_angstrom": [10.5, 10.5, 28.0], "elements": "Si O Si O O O O O O Si O O O O Si Si O Si O Si O O O O Si O Si Si O O Si O O Si Si Si O O O Si O Si O O O Si Si Si Si O O O O O O O O O O O Si Si O O Si O O Si O O O O Hf O O O O O O O O O O O Hf Hf Hf O Hf O O O O O Hf Hf O O Hf O Hf O O O Hf O O O O Hf Hf O O Hf O O O O Hf Hf O O Hf Hf O O Hf O O Hf O O O Hf Hf O O O Hf O Hf O Hf O O C O O O O C O C O C O", "tags": "111010101100101011100001100001100000100110101101111001101110001000011100111121222112111212221112212122221211222122212111211211122111122112212222111111111111", "positions_angstrom": [[5.468, 8.477, 11.514], [10.427, 1.114, 10.174], [3.118, 9.705, 11.06], [9.895, 1.526, 5.982], [7.73, 6.861, 14.665], [2.95, 8.216, 5.259], [4.023, 8.832, 12.102], [3.954, 6.67, 8.684], [9.219, 2.893, 11.792], [9.883, 1.418, 11.691], [7.539, 0.433, 5.213], [5.524, 9.154, 5.184], [0.339, 10.135, 16.016], [8.316, 4.594, 7.625], [7.973, 9.568, 11.284], [4.426, 3.384, 8.507], [3.118, 2.14, 12.366], [7.203, 4.68, 8.784], [2.08, 2.481, 10.085], [0.412, 2.685, 6.524], [1.203, 8.597, 7.171], [1.874, 0.763, 8.149], [1.94, 2.366, 6.108], [7.144, 6.136, 9.56], [7.377, 6.591, 11.121], [10.326, 4.081, 5.959], [7.068, 9.426, 5.654], [8.041, 10.284, 8.254], [0.317, 2.795, 8.153], [5.385, 8.554, 9.879], [2.006, 1.051, 12.941], [9.375, 7.399, 7.205], [2.1, 6.208, 6.754], [9.219, 7.242, 5.587], [4.06, 9.236, 5.914], [2.875, 1.327, 6.959], [6.595, 4.844, 14.515], [3.12, 4.274, 8.179], [8.546, 5.795, 5.262], [8.807, 4.256, 11.058], [6.532, 9.584, 12.039], [1.636, 7.568, 5.981], [5.979, 6.987, 11.858], [5.764, 4.244, 8.154], [7.798, 3.69, 9.914], [3.474, 2.067, 10.792], [8.265, 1.59, 6.09], [4.126, 8.246, 8.908], [0.424, 6.57, 10.339], [4.57, 3.024, 10.1], [7.736, 10.147, 9.797], [0.289, 7.352, 5.054], [3.415, 0.221, 5.915], [9.959, 5.256, 10.457], [2.822, 8.81, 9.744], [9.588, 9.929, 7.918], [7.963, 5.331, 11.958], [3.915, 0.524, 10.512], [8.956, 0.11, 12.031], [7.849, 1.303, 7.669], [10.303, 8.498, 7.968], [2.657, 5.803, 8.228], [1.639, 5.986, 9.46], [7.112, 9.356, 7.286], [8.732, 4.411, 6.081], [4.313, 8.902, 7.465], [8.168, 8.371, 5.053], [1.01, 1.744, 9.147], [1.909, 10.24, 11.958], [10.428, 7.878, 9.478], [4.19, 2.051, 7.605], [7.878, 3.098, 5.588], [4.154, 9.777, 17.512], [4.194, 5.959, 19.25], [0.771, 5.863, 19.317], [0.67, 8.229, 18.228], [0.736, 4.229, 22.946], [4.452, 3.195, 18.721], [4.238, 4.229, 22.946], [0.737, 9.478, 22.947], [9.489, 1.82, 20.937], [4.205, 0.623, 19.307], [9.2, 0.81, 17.041], [7.738, 9.477, 22.946], [7.441, 9.83, 17.603], [4.126, 4.706, 17.395], [6.112, 6.941, 18.718], [4.239, 9.478, 22.946], [2.416, 7.222, 18.8], [5.988, 9.795, 21.127], [5.986, 1.822, 20.937], [9.489, 9.795, 21.126], [8.094, 8.265, 18.598], [5.016, 9.854, 15.035], [0.725, 4.669, 16.888], [2.487, 8.327, 22.517], [4.234, 7.038, 22.884], [4.085, 3.563, 15.763], [9.489, 3.078, 22.519], [7.596, 3.0, 18.701], [4.238, 5.663, 21.416], [7.74, 4.228, 22.947], [7.74, 7.036, 22.887], [4.239, 1.788, 22.893], [0.95, 8.107, 16.104], [2.487, 4.547, 21.128], [5.87, 8.582, 17.441], [2.765, 8.571, 16.585], [9.489, 4.542, 21.124], [5.988, 3.078, 22.52], [9.489, 8.327, 22.518], [7.734, 0.49, 19.267], [0.738, 7.036, 22.89], [4.239, 0.416, 21.421], [2.482, 7.073, 20.933], [5.783, 5.738, 17.229], [0.739, 1.787, 22.892], [2.888, 0.912, 17.126], [9.559, 6.871, 18.732], [2.565, 2.374, 15.709], [2.49, 1.825, 20.938], [0.986, 3.482, 15.377], [9.353, 2.054, 18.823], [2.488, 3.08, 22.521], [0.742, 1.104, 19.237], [3.833, 8.575, 19.02], [2.586, 1.882, 18.873], [5.989, 4.545, 21.128], [5.989, 7.071, 20.935], [5.996, 1.962, 18.862], [7.792, 5.883, 19.282], [2.199, 3.418, 17.664], [5.894, 0.657, 17.303], [7.739, 0.413, 21.419], [0.737, 5.665, 21.417], [8.73, 9.459, 15.979], [0.81, 7.211, 11.84], [7.738, 1.786, 22.889], [0.739, 0.415, 21.42], [10.179, 6.454, 16.733], [7.74, 5.662, 21.417], [9.491, 7.07, 20.935], [5.988, 8.328, 22.516], [2.489, 9.799, 21.129], [8.312, 7.955, 11.204], [0.725, 6.728, 13.136], [0.927, 7.647, 14.076], [2.496, 0.836, 14.43], [0.487, 1.562, 12.855], [0.501, 5.567, 13.364], [5.377, 0.304, 14.459], [10.042, 3.664, 18.035], [9.633, 10.32, 16.309], [5.736, 1.248, 13.912], [7.163, 5.848, 14.586], [2.431, 5.96, 17.12]]}, "structure_after_r2SCAN": {"cell_angstrom": [10.5, 10.5, 28.0], "elements": "Si O Si O O O O O O Si O O O O Si Si O Si O Si O O O O Si O Si Si O O Si O O Si Si Si O O O Si O Si O O O Si Si Si Si O O O O O O O O O O O Si Si O O Si O O Si O O O O Hf O O O O O O O O O O O Hf Hf Hf O Hf O O O O O Hf Hf O O Hf O Hf O O O Hf O O O O Hf Hf O O Hf O O O O Hf Hf O O Hf Hf O O Hf O O Hf O O O Hf Hf O O O Hf O Hf O Hf O O C O O O O C O C O C O", "tags": "111010101100101011100001100001100000100110101101111001101110001000011100111121222112111212221112212122221211222122212111211211122111122112212222111111111111", "positions_angstrom": [[5.435, 8.486, 11.496], [10.389, 1.127, 10.154], [3.086, 9.699, 10.977], [9.895, 1.526, 5.982], [7.709, 6.41, 14.896], [2.95, 8.216, 5.259], [3.984, 8.865, 12.062], [3.954, 6.67, 8.684], [9.184, 2.886, 11.788], [9.848, 1.416, 11.674], [7.539, 0.433, 5.213], [5.524, 9.154, 5.184], [0.587, 9.788, 16.086], [8.316, 4.594, 7.625], [7.948, 9.562, 11.28], [4.426, 3.384, 8.507], [3.1, 2.046, 12.357], [7.199, 4.682, 8.781], [2.064, 2.476, 10.092], [0.412, 2.685, 6.524], [1.203, 8.597, 7.171], [1.874, 0.763, 8.149], [1.94, 2.366, 6.108], [7.125, 6.139, 9.552], [7.343, 6.591, 11.117], [10.326, 4.081, 5.959], [7.068, 9.426, 5.654], [8.041, 10.284, 8.254], [0.317, 2.795, 8.153], [5.372, 8.567, 9.865], [1.957, 0.95, 12.844], [9.375, 7.399, 7.205], [2.1, 6.208, 6.754], [9.219, 7.242, 5.587], [4.06, 9.236, 5.914], [2.875, 1.327, 6.959], [7.112, 4.174, 14.641], [3.12, 4.274, 8.179], [8.546, 5.795, 5.262], [8.772, 4.252, 11.06], [6.506, 9.579, 12.03], [1.636, 7.568, 5.981], [5.938, 6.994, 11.84], [5.764, 4.244, 8.154], [7.752, 3.686, 9.923], [3.463, 2.047, 10.78], [8.265, 1.59, 6.09], [4.125, 8.239, 8.892], [0.388, 6.526, 10.31], [4.553, 3.023, 10.103], [7.72, 10.141, 9.793], [0.289, 7.352, 5.054], [3.415, 0.221, 5.915], [9.894, 5.237, 10.378], [2.8, 8.78, 9.689], [9.588, 9.929, 7.918], [7.926, 5.332, 11.954], [3.898, 0.514, 10.446], [8.931, 0.104, 12.027], [7.849, 1.303, 7.669], [10.303, 8.498, 7.968], [2.657, 5.803, 8.228], [1.623, 5.964, 9.448], [7.112, 9.356, 7.286], [8.732, 4.411, 6.081], [4.313, 8.902, 7.465], [8.168, 8.371, 5.053], [0.999, 1.74, 9.146], [1.81, 10.217, 11.777], [10.426, 7.87, 9.482], [4.19, 2.051, 7.605], [7.878, 3.098, 5.588], [4.257, 9.086, 17.464], [4.18, 5.196, 19.243], [0.792, 5.172, 19.227], [0.625, 7.594, 18.312], [0.761, 3.511, 22.886], [4.497, 2.442, 18.672], [4.263, 3.511, 22.886], [0.762, 8.76, 22.886], [9.514, 1.102, 20.876], [4.237, -0.16, 19.238], [9.201, 0.222, 16.927], [7.763, 8.759, 22.885], [7.556, 9.141, 17.513], [4.175, 4.039, 17.426], [6.062, 6.377, 18.663], [4.264, 8.759, 22.886], [2.472, 6.594, 18.727], [6.013, 9.077, 21.066], [6.011, 1.104, 20.877], [9.514, 9.076, 21.065], [8.038, 7.603, 18.616], [4.684, 9.229, 15.067], [0.769, 4.087, 16.979], [2.512, 7.609, 22.457], [4.259, 6.319, 22.824], [4.122, 2.956, 15.755], [9.514, 2.36, 22.459], [7.62, 2.307, 18.689], [4.263, 4.944, 21.356], [7.765, 3.51, 22.887], [7.765, 6.318, 22.826], [4.264, 1.07, 22.833], [0.811, 7.569, 16.177], [2.512, 3.829, 21.068], [5.982, 7.942, 17.224], [2.664, 7.925, 16.813], [9.514, 3.824, 21.064], [6.013, 2.359, 22.46], [9.514, 7.609, 22.457], [7.778, -0.226, 19.192], [0.763, 6.318, 22.83], [4.264, -0.303, 21.36], [2.507, 6.355, 20.872], [5.772, 5.141, 17.199], [0.764, 1.069, 22.832], [3.034, 0.278, 17.039], [9.525, 6.205, 18.742], [2.581, 1.825, 15.718], [2.515, 1.107, 20.878], [1.077, 3.045, 15.384], [9.384, 1.391, 18.785], [2.513, 2.361, 22.461], [0.768, 0.394, 19.149], [4.173, 7.698, 18.923], [2.628, 1.16, 18.803], [6.014, 3.827, 21.068], [6.014, 6.352, 20.874], [6.05, 1.239, 18.799], [7.779, 5.222, 19.239], [2.214, 2.75, 17.7], [5.993, -0.034, 17.219], [7.764, -0.306, 21.359], [0.762, 4.946, 21.356], [9.231, 8.649, 16.205], [0.774, 7.046, 11.866], [7.763, 1.068, 22.828], [0.764, -0.303, 21.36], [10.189, 5.851, 16.729], [7.765, 4.944, 21.357], [9.516, 6.352, 20.874], [6.013, 7.61, 22.456], [2.514, 9.081, 21.069], [8.287, 7.95, 11.212], [0.551, 6.446, 13.091], [0.856, 7.212, 14.137], [2.461, 0.478, 14.269], [0.468, 1.536, 12.825], [0.122, 5.323, 13.187], [5.077, -0.275, 14.582], [10.054, 3.0, 18.027], [9.884, 9.778, 16.382], [5.488, 0.693, 14.122], [7.406, 5.29, 14.767], [2.512, 5.301, 17.131]]}, "run_times": ["melt and quench of 2 cells with the learned potential PET-MAD, 64 runs (156 atoms): 2,138 to 4,787 s each on 4 vCPUs (AMD EPYC, Intel Xeon).", "r²SCAN relaxation, 121 runs (156 atoms): 128 to 679 s each on 16 vCPUs (AMD EPYC, Intel Xeon).", "HSE06 single point, 3 runs (156 atoms): 426 to 552 s each on 16 vCPUs (AMD EPYC)."]}